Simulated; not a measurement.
{"formula": "NaNiInCl6", "space_group": "P-31c", "property": "magnetic ordering temperature, exchange couplings and magnons", "method": {"name": "r²SCAN+U (U = 2.4 eV on Ni) fit to collinear orders' energies, with a classical Monte Carlo", "program": "The DFT code and UppASD 6.0.2", "known_error": "On oxides and fluorides with a U it was mostly too low, and came within a quarter of the measured ordering temperature for 7 of 9 in our first test but only 1 of 11 in a second, where it gave 0.1 to 2 times the measured one, and it was far too high for a ferromagnetic iodide."}, "notes": ["These values belong to the calculated collinear order, which may well not be the real one, and another order would have others.", "The couplings are from the energies of collinear orders, with the relaxed crystal held. 9 runs were made, in cells of up to 36 atoms. The k-meshes have 12 to 32 points.", "The Curie–Weiss temperature is much rougher than an ordering temperature, and can have the wrong sign where couplings compete.", "With the same couplings, quantum spins S would have mean-field and Curie–Weiss temperatures (S + 1)/S times as large as these classical ones.", "With a U the couplings and magnons may still be too strong. Classical spins order too low, which can hide that in the temperature.", "The remaining notes are on the crystal's structure and ground state.", "In our tests on five chlorides and bromides, the gap in r²SCAN with a U was up to 1.5 eV too narrow.", "r²SCAN+U can choose the wrong magnetic order, or give one to a crystal that really has none."], "caution": "Some of these results are doubtful; see the notes after them.", "values": {"curie_temperature_K": null}, "structure": {"cell": {"a": 6.356, "c": 12.302}, "sites": [["Na", "2b", 0, 0, 0], ["Ni", "2c", "1/3", "2/3", 0.25], ["In", "2d", "2/3", "1/3", 0.25], ["Cl", "12i", 0.0128, 0.3655, 0.1362]], "relaxed_in": "r²SCAN+U (U = 2.4 eV on Ni)", "starting_structure": "a calculated one from the Alexandria database"}, "ground_state": {"method": "r²SCAN+U", "program": "dft", "energy_above_hull_meV_per_atom": 3, "magnetic_order": "ferromagnetic", "kind_of_order_is_decided_in_this_method": false}, "notes_on_the_results": {"notes": ["The fit is too poor for any of the figures below to be given as a value. Such a misfit comes from couplings of more than two spins, from orbitals that are filled differently in different orders, or from longer couplings than could be fitted.", "They are fitted to E = −Σ J e·e over pairs of unit vectors, so a positive J favours parallel spins. There are 2 couplings, out to 7.2 Å, which take in those of longer bonds. The fit misses the energies by 0.01 meV per spin, where those energies span 0.06 meV per spin. The spins are Ni 2.0 μB, by the orders' net moments.", "The chief couplings in meV, each with the first atom's number of such neighbours: Ni–Ni +0.01 (6 at 6.36 Å), 0.00 (6 at 7.16 Å).", "All of one atom's couplings add up to: Ni +0.09 meV.", "In the model this order is stable against every small turn, so no spiral, canting or other order lies lower.", "In a classical Monte Carlo (UppASD) it orders at 0.27 K, against 0.36 K in mean field. The Curie–Weiss temperature is +0.36 K for these classical spins.", "Magnons, by UppASD's linear spin-wave theory without anisotropy: their band is 0.13 meV wide, and the stiffness D of ħω = Dq² is 0.62 meV Å², the geometric mean of three principal values that run from 0.34 to 0.83. That is an exchange stiffness A of 0.00 pJ/m.", "The remaining notes are on the crystal's structure and ground state.", "The magnetic order is undecided, since the lowest states are too close to rank with confidence."]}, "run_times": {"this_property": ["r²SCAN+U single point, 2 runs (18 atoms, 32 k-points, spin-polarised): 36 to 38 s each on 4 vCPUs (Intel Xeon).", "r²SCAN+U single point, 7 runs (36 atoms, spin-polarised): from 17 s to 29 s (both of those: 12 k-points) on 16 vCPUs (Intel Xeon), summing to 2.6 min.", "UppASD, classical Heisenberg Monte Carlo temperature scan with the model's ground state and spin waves (2 spins and 12 couplings per cell, supercells of some thousands of spins): 17 s on 16 vCPUs (Intel Xeon).", "Together these used 52 vCPU-minutes."]}}